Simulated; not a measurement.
{"formula": "Mg2Al4Si5O18", "space_group": "P1", "property": "relaxed structure and formation energy", "method": {"name": "r²SCAN", "program": "dft", "known_error": "On oxides and halides in our tests, it missed measured formation enthalpies by 0.07 eV per atom and volumes by 1% on average. Its competing phases and elements may have used any of our builds. Put on one zero, their energies agreed within 0.13 meV per atom in nine of ten, but about one magnetic run in fifty ended in another state."}, "notes": ["A learned potential took the relaxation's first steps, and DFT finished it. No distortion of lower symmetry was looked for, except any that an order of spins or orbitals brings, so the crystal may be unstable against one.", "The hull is built from a list of measured and predicted phases of these elements, in the same method. Most of those were relaxed by a learned potential and then loosely by DFT, which in a few left the potential's cell as it was.", "A label such as Mg1 counts that element's sites, in the structure's order.", "The formation energy is relative to hcp Mg, fcc Al, diamond Si and O₂ molecules.", "The relaxed crystal is itself among the listed phases, one from the Materials Project.", "The gap in r²SCAN is typically 20 to 30% too narrow, by our tests."], "values": {"formation_energy_eV_per_atom": -3.117, "energy_above_hull_meV_per_atom": 23, "cohesive_energy_eV_per_atom": 6.3, "band_gap_eV": 5.18, "gap_is_direct": true, "least_direct_gap_eV": 5.18, "density_g_per_cm3": 2.5, "volume_Å3_per_atom": 13.38, "magnetic_order": "none", "dimensions_of_bonding": 3, "is_polar": true, "nearest_neighbours_Å": {"Si–O": 1.57, "Al–O": 1.7, "Mg–O": 1.97}, "neighbours": {"Mg1, Mg2, Mg3 and Mg4": "6 O at 1.97 to 2.28 Å [MgO₆ octahedron, uneven bonds, angles 70 to 104°]", "Al1, Al3, Al4, Al5 and Al8": "4 O at 1.71 to 1.80 Å [AlO₄, with angles of 94 to 130°]", "Al2, Al6 and Al7": "4 O at 1.70 to 1.78 Å [AlO₄ tetrahedron, angles 104 to 118°]", "Si1, Si2, Si3, Si4, Si5, Si6, Si7, Si8, Si9 and Si10": "4 O at 1.57 to 1.70 Å [SiO₄ tetrahedron, angles 97 to 121°]", "O1, O3, O4, O5, O6, O13, O14, O16, O17, O21, O22, O23, O24, O31, O32, O33 and O36": "1 Si at 1.60 to 1.65 Å, 1 Al at 1.74 to 1.80 Å (Si–O–Al 126 to 135°) and 1 Mg at 2.01 to 2.18 Å", "O2 and O34": "2 Si at 1.66 to 1.70 Å (131 to 133° apart) and 1 Mg at 2.12 to 2.18 Å", "O7, O9, O10, O11, O27 and O29": "2 Si at 1.60 to 1.64 Å (168 to 175° apart)", "O8, O12, O25, O26, O28 and O30": "1 Si at 1.57 to 1.58 Å and 1 Al at 1.70 to 1.73 Å (Si–O–Al 165 to 178°)", "O15": "1 Si at 1.61 Å, 1 Al at 1.75 Å (Si–O–Al 134°) and 1 Mg at 2.28 Å", "O18, O19, O20 and O35": "2 Al at 1.71 to 1.74 Å (125 to 129° apart) and 1 Mg at 1.97 to 2.05 Å"}, "shortest_distances_of_other_pairs_Å": {"Mg–Al": 2.74, "Mg–Si": 2.78, "Al–Si": 3.03, "Si–Si": 3.06, "Al–Al": 3.07}, "lowest_mixture_of_other_formulas": [{"formula": "Al2SiO5", "space_group": "P-1", "share_of_atoms": 0.552, "formation_energy_eV_per_atom": -3.207, "structure_is_from": "the Materials Project"}, {"formula": "MgSiO3", "space_group": "P2_1/c", "share_of_atoms": 0.345, "formation_energy_eV_per_atom": -3.069, "structure_is_from": "the Materials Project"}, {"formula": "SiO2", "space_group": "P3_221", "share_of_atoms": 0.103, "formation_energy_eV_per_atom": -3.021, "structure_is_from": "the Materials Project"}], "energy_above_that_mixture_meV_per_atom": 23}, "measured": ["Measured on Mg2Al4Si5O18 (cordierite, Cccm): density 2.513 g/cm³ (X-ray diffraction).", "Measured on Mg2Al4Si5O18 (phase not stated): density 2.5 g/cm³.", "Measured on Mg2Al4Si5O18 (cordierite, Cccm): density 2.6 g/cm³.", "Measured on Mg2Al4Si5O18 (cordierite, Cccm): formation enthalpy -9158.7 kJ/mol (298 K, assessed for consistency with phase equilibria).", "Measured on Mg2Al4Si5O18 (cordierite, Cccm): formation enthalpy -9161.5 kJ/mol (298.15 K).", "Measured on Mg2Al3(AlSi5O18) (cordierite, Cccm): formation enthalpy -9134.5 kJ/mol (298.15 K).", "Measured on Mg2Al4Si5O18 (Cccm): volume 13.36 Å³/atom (diffraction).", "Measured on Mg2Al4Si5O18 (Cccm): volume 13.37 Å³/atom (diffraction)."], "structure": {"cell": {"a": 9.38, "b": 9.708, "c": 9.777, "alpha": 60.63, "beta": 89.94, "gamma": 89.95}, "sites": [["Mg", "1a", 0, 0, 0], ["Mg", "1a", 0.0002, 0.3357, 0.3388], ["Mg", "1a", 0.5022, 0.0008, 0.9989], ["Mg", "1a", 0.5029, 0.3334, 0.3428], ["Al", "1a", 0.0004, 0.1669, 0.1687], ["Al", "1a", 0.251, 0.4118, 0.5607], ["Al", "1a", 0.5017, 0.1668, 0.1694], ["Al", "1a", 0.5009, 0.1708, 0.6641], ["Al", "1a", 0.502, 0.6676, 0.17], ["Al", "1a", 0.7507, 0.0311, 0.5618], ["Al", "1a", 0.7501, 0.5553, 0.4062], ["Al", "1a", 0.9988, 0.6671, 0.1715], ["Si", "1a", -0.0001, 0.1702, 0.6653], ["Si", "1a", 0.2489, 0.5667, 0.0362], ["Si", "1a", 0.2494, 0.784, 0.2847], ["Si", "1a", 0.2507, 0.0452, 0.3986], ["Si", "1a", 0.2514, 0.2964, 0.9356], ["Si", "1a", 0.25, 0.936, 0.7678], ["Si", "1a", 0.7505, 0.2921, 0.7792], ["Si", "1a", 0.751, 0.7699, 0.9358], ["Si", "1a", 0.7523, 0.3966, 0.0483], ["Si", "1a", 0.753, 0.9371, 0.2823], ["O", "1a", 0.0957, 0.3163, 0.5451], ["O", "1a", 0.1037, 0.022, 0.7906], ["O", "1a", 0.1091, 0.1539, 0.3224], ["O", "1a", 0.1104, 0.1849, 0.0151], ["O", "1a", 0.1102, 0.8156, 0.1714], ["O", "1a", 0.1107, 0.5348, 0.147], ["O", "1a", 0.2408, 0.7489, 0.8893], ["O", "1a", 0.2432, 0.6081, 0.4241], ["O", "1a", 0.2481, 0.439, 0.9769], ["O", "1a", 0.2483, 0.9085, 0.3504], ["O", "1a", 0.2498, 0.9716, 0.5878], ["O", "1a", 0.2538, 0.3673, 0.7528], ["O", "1a", 0.3884, 0.014, 0.803], ["O", "1a", 0.3914, 0.1849, 0.0169], ["O", "1a", 0.3917, 0.5406, 0.1377], ["O", "1a", 0.3917, 0.8132, 0.1767], ["O", "1a", 0.3922, 0.1521, 0.3222], ["O", "1a", 0.3908, 0.3163, 0.5284], ["O", "1a", 0.6, 0.5248, 0.3205], ["O", "1a", 0.6071, 0.1545, 0.5291], ["O", "1a", 0.6087, 0.322, 0.1518], ["O", "1a", 0.6096, 0.0179, 0.1746], ["O", "1a", 0.6099, 0.8033, 0.0143], ["O", "1a", 0.6122, 0.1776, 0.8103], ["O", "1a", 0.7505, 0.4359, 0.6076], ["O", "1a", 0.7505, 0.8789, 0.752], ["O", "1a", 0.7526, 0.5843, 0.9802], ["O", "1a", 0.7543, 0.7541, 0.3438], ["O", "1a", 0.7589, 0.3458, 0.912], ["O", "1a", 0.7618, 0.9841, 0.416], ["O", "1a", 0.8914, 0.0219, 0.1662], ["O", "1a", 0.8932, 0.3202, 0.1572], ["O", "1a", 0.8933, 0.8037, 0.0131], ["O", "1a", 0.8986, 0.1831, 0.7983], ["O", "1a", 0.9005, 0.5224, 0.3214], ["O", "1a", 0.9061, 0.1434, 0.5438]], "relaxed_in": "r²SCAN", "before_relaxation": {"source": "a calculated one from the Alexandria database", "space_group": "P1", "cell": {"a": 9.444, "b": 9.821, "c": 9.888, "alpha": 60.57, "beta": 89.92, "gamma": 89.95}, "sites": [["Mg", "1a", 0, 0, 0], ["Mg", "1a", 0, 0.3355, 0.3377], ["Mg", "1a", 0.5031, 0.0007, 0.9991], ["Mg", "1a", 0.5041, 0.3323, 0.3428], ["Al", "1a", 0.0001, 0.1664, 0.1684], ["Al", "1a", 0.2514, 0.4123, 0.5612], ["Al", "1a", 0.5021, 0.1672, 0.1683], ["Al", "1a", 0.5019, 0.1708, 0.6638], ["Al", "1a", 0.5024, 0.6673, 0.1692], ["Al", "1a", 0.7509, 0.0301, 0.5615], ["Al", "1a", 0.7505, 0.557, 0.4055], ["Al", "1a", 0.9992, 0.6672, 0.1705], ["Si", "1a", 0.0004, 0.1704, 0.6642], ["Si", "1a", 0.2493, 0.5679, 0.0339], ["Si", "1a", 0.2499, 0.783, 0.2854], ["Si", "1a", 0.251, 0.0443, 0.3977], ["Si", "1a", 0.2514, 0.2979, 0.9347], ["Si", "1a", 0.2506, 0.9361, 0.7658], ["Si", "1a", 0.751, 0.2935, 0.7773], ["Si", "1a", 0.7515, 0.7692, 0.9344], ["Si", "1a", 0.7527, 0.3971, 0.046], ["Si", "1a", 0.753, 0.9362, 0.2837], ["O", "1a", 0.097, 0.3161, 0.544], ["O", "1a", 0.1039, 0.0218, 0.7894], ["O", "1a", 0.1088, 0.1528, 0.3222], ["O", "1a", 0.1104, 0.186, 0.0146], ["O", "1a", 0.1104, 0.8148, 0.1718], ["O", "1a", 0.1107, 0.5359, 0.1448], ["O", "1a", 0.2414, 0.7495, 0.8868], ["O", "1a", 0.2433, 0.608, 0.4253], ["O", "1a", 0.2487, 0.4408, 0.9748], ["O", "1a", 0.2489, 0.9076, 0.3503], ["O", "1a", 0.2505, 0.9711, 0.5865], ["O", "1a", 0.253, 0.3686, 0.7523], ["O", "1a", 0.389, 0.0142, 0.8015], ["O", "1a", 0.3919, 0.1864, 0.0155], ["O", "1a", 0.392, 0.5415, 0.1361], ["O", "1a", 0.3925, 0.8121, 0.1772], ["O", "1a", 0.3926, 0.1519, 0.3213], ["O", "1a", 0.3927, 0.3181, 0.5285], ["O", "1a", 0.6006, 0.5245, 0.3198], ["O", "1a", 0.607, 0.1533, 0.5292], ["O", "1a", 0.6087, 0.3228, 0.1498], ["O", "1a", 0.6095, 0.0178, 0.1748], ["O", "1a", 0.61, 0.8025, 0.0132], ["O", "1a", 0.6126, 0.1782, 0.8096], ["O", "1a", 0.7506, 0.4368, 0.6062], ["O", "1a", 0.7511, 0.878, 0.7511], ["O", "1a", 0.7531, 0.5843, 0.9783], ["O", "1a", 0.7537, 0.7542, 0.344], ["O", "1a", 0.7597, 0.3471, 0.9097], ["O", "1a", 0.7623, 0.9844, 0.4159], ["O", "1a", 0.8918, 0.0212, 0.1667], ["O", "1a", 0.8938, 0.3207, 0.1554], ["O", "1a", 0.8937, 0.803, 0.0122], ["O", "1a", 0.8996, 0.184, 0.7972], ["O", "1a", 0.9011, 0.5227, 0.321], ["O", "1a", 0.906, 0.1439, 0.5431]]}}, "notes_on_the_results": {"notes": ["Its formula gives only the ratio of its atoms. Judged by their distances, some form Si9O28 and SiO4 groups.", "Through its 6 O, each Mg shares edges with 2 to 3 Al and 0 to 1 Si, and corners with 0 to 3 Al and 3 to 6 Si. Through its 4 O, each Al shares edges with 0 to 2 Mg, and corners with 0 to 2 Mg, 0 to 2 Al (Al–O–Al 125 to 129°) and 2 to 4 Si. Through its 4 O, each Si shares edges with 0 to 2 Mg, and corners with 0 to 2 Mg, 1 to 4 Al and 0 to 3 Si (Si–O–Si 131 to 175°).", "Another structure of this formula, one from the Materials Project in space group Cccm, lies 23 meV per atom below the crystal. That structure has a formation energy of −3.141 eV per atom and 13.4 Å³ per atom, and is listed with 58 atoms in its primitive cell. On its own mesh of k-points, that structure's gap is 5.6 eV in r²SCAN. The Materials Project or the COD lists a sample in that space group.", "No moments survive from a start with parallel spins.", "The band gap is direct, at Γ."]}, "run_times": {"relaxation_and_ground_state": ["The learned potential PET-MAD, first guess at the structure, which DFT may not use (58 atoms): 1.7 min on 4 vCPUs (Intel Xeon).", "r²SCAN single point, 2 runs (58 atoms): 29 s (4×4×4 k-mesh) and 54 s (3×3×3 k-mesh, spin-polarised) on 16 vCPUs.", "r²SCAN relaxation (58 atoms, 3×3×3 k-mesh, 4 steps): 64 s on 16 vCPUs (Intel Xeon).", "r²SCAN single point with band energies, 2 runs (58 atoms, 3×3×3 k-mesh): 24 s (bands at 29 k-points) and 63 s (bands at 94 k-points) on 16 vCPUs (AMD EPYC).", "Together these used 69 vCPU-minutes."]}}